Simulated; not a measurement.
{"formula": "Nb2VFe", "space_group": "P4/mmm", "property": "magnetic ground state among collinear orders", "method": {"name": "r²SCAN", "program": "dft", "known_error": "On metals of V to Ni other than oxides and halides in our tests, it told rightly whether a magnet has a net moment or is an antiferromagnet in 82 of 96, made strong magnets' net moments 14% too large on average, and gave moments to 13 of 22 that have no magnetic order. Its competing phases and elements may have used any of our builds. Put on one zero, their energies agreed within 0.13 meV per atom in nine of ten, but about one magnetic run in fifty ended in another state."}, "notes": ["The moments are spins alone, and a site's is that within a sphere whose radius is about 0.4 of its atom's shortest bond.", "The polarisation is averaged over about 0.1 eV.", "Moments that are too large can reverse the polarisation's sign, as they do in iron.", "r²SCAN puts the magnetic metals Cr, Fe and Co too low in energy beside many of their compounds, so one that has been made can seem unstable, most of all where that element is among its competing phases.", "In our tests r²SCAN made most magnetic metals' net moments too large, a few by over half. A weak moment can be several times too large, and even a large one may not be real."], "caution": "Some of these results are doubtful; see the notes after them.", "structure": {"cell": {"a": 3.11, "c": 6.249}, "sites": [["Nb", "2g", 0, 0, 0.2544], ["V", "1c", 0.5, 0.5, 0], ["Fe", "1d", 0.5, 0.5, 0.5]], "relaxed_in": "r²SCAN", "starting_structure": "a calculated one from the Alexandria database"}, "values": {"magnetic_order": "ferrimagnetic", "kind_of_order_is_decided_in_this_method": true, "net_moment_μB_per_formula_unit": 0.39, "magnetisation_T": 0.075, "site_moments_μB": {"Nb": -0.24, "V": -0.46, "Fe": 1.8}, "spin_polarisation_at_fermi_level_percent": 15, "list_of_orders": [{"order": "parallel spins on Fe with V opposed", "energy_meV_per_magnetic_atom": 0}, {"order": "spins opposed in none of the Fe–Fe pairs at 3.11 Å and all at 6.25 Å (no moment on V)", "energy_meV_per_magnetic_atom": 11.4}, {"order": "spins opposed in half of the V–V pairs at 3.11 Å, half of the Fe–Fe pairs at 3.11 Å, none of the Fe–V pairs at 3.13 Å, all of the V–V pairs at 4.40 Å and none of the Fe–Fe pairs at 6.25 Å (0.8 μB on V)", "energy_meV_per_magnetic_atom": 25}, {"order": "spins opposed in all of the V–V pairs at 3.11 Å, all of the Fe–Fe pairs at 3.11 Å, all of the Fe–V pairs at 3.13 Å, none of the V–V pairs at 4.40 Å and none of the Fe–Fe pairs at 6.25 Å (0.7 μB on V)", "energy_meV_per_magnetic_atom": 110}]}, "ground_state": {"method": "r²SCAN", "program": "dft", "energy_above_hull_meV_per_atom": 81}, "notes_on_the_results": {"notes": ["By their coarse meshes of k-points, the list's energies can be several meV off.", "This is the lowest state found from 14 collinear starts. The list's distances and energies, per Fe, are from rougher runs with fewer k-points, on the structure relaxed from parallel spins. With the two compared states relaxed and with the full k-points, the best other state whose large spins aren't parallel lies 11.0 meV per Fe higher. The list leaves out further states, from +49 up."]}}